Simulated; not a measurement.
{"property": "capture of carriers at a defect's level", "host": "crystalline InGaZnO₄, with Ga and Zn ordered in rows", "formula": "InGaZnO4", "space_group": "P2/m", "defect": "Zn on a site of Ga", "symbol": "Zn_Ga", "level": "(+1/0)", "series": ["Capture at the levels of Zn_Ga in crystalline InGaZnO₄, with Ga and Zn ordered in rows", "Capture at the (+1/0) level of Zn_Ga in crystalline InGaZnO₄, with Ga and Zn ordered in rows, alone and with a neighbouring defect", "Capture at the (+1/0) level of defects on a site of Ga in crystalline InGaZnO₄, with Ga and Zn ordered in rows", "Capture at the (+1/0) level of Zn on a cation's site, in several hosts"], "method": "Every value is calculated by DFT, and not measured, in our plane-wave PAW DFT code. Each is under its method's name: the screened hybrid HSE06; DD-r²SCAN, which is r²SCAN with a share of 1/ε∞ = 0.247 of unscreened exact exchange; the middle-range hybrid HISS; or plain r²SCAN, whose gap is too narrow. The cell has 168 sites, on r²SCAN's lattice, with one mean-value k-point and smooth cutoffs centred on 510 eV (HSE06 and HISS) and 540 eV (DD-r²SCAN and r²SCAN). Each charge's start came from a search of many sites, shapes and spins in r²SCAN and HSE06, on an earlier build. HSE06 relaxed those starts. To find two states that a downhill path joins, one charge's structure is then given the other charge and relaxed. Each method relaxed both states at those spins, and followed each along the line through the minima, with closed shells kept unpolarised. Lower electronic states were searched for at both minima's structures, and not at the other points. The points take a looser SCF tolerance than the default, which moved a test's energy by under 0.2 meV. Where the carrier leaves its orbital on the defect, the difference of the two curves is extended as a straight line. Levels have Kumagai and Oba's correction (Phys. Rev. B 89, 195205), and count from that method's own band edges. The ions beyond the cell are added, as a second vibration that a point charge displaces, to the relaxation energies, Huang–Rhys factors, light, barriers and cross-sections. Cross-sections follow Alkauskas, Yan and Van de Walle (Phys. Rev. B 90, 075202), on each method's anharmonic curves. All take HSE06's electron–phonon coupling with the bands within 26 meV of the edge, uncorrected for the cell's charge, and a point charge's Sommerfeld factor at HSE06's harmonic mean mass. That analysis is by our own code. There is no spin–orbit coupling, dispersion term, vibrational entropy or narrowing of the gap by vibrations.", "lab_check": {"result": "This kind missed most of the marks that were set before it was compared with measurements. Only its levels passed. The figures are HSE06's, mostly for Si, Ge and GaN, and no gate oxide or silicon nitride was checked.", "levels": "Passed in HSE06 and DD-r²SCAN, and missed in the other two. 55 of 57 were found, and missed by 0.13 eV on average (10% of the gap), and by up to 0.67. DD-r²SCAN's missed by 0.13, HISS's by 0.18 and r²SCAN's by 0.28. Differences within a host missed by 0.14 eV, which is 90% of their mean size, though those over 0.2 eV had the right sign in 93% of pairs. The only three in oxides (Ga₂O₃ and ZnO) were all about 0.4 eV too shallow (34 to 71% of their depth). HSE06's gaps of GaN and AlN are 8% too narrow, and the other hybrids' 5 to 16% too wide. Oxides' gaps may be further off.", "relaxation_energies": "Missed. 20 were too large by 0.17 eV on average (53% of the measured mean), as an offset and not a factor, and the other hybrids' were larger still. In GaN about 0.07 eV of that comes from how the measured ones are defined. Changes within a host were good to 28%, and those over 0.1 eV had the right sign in 96% of pairs. Ten phonon energies were 37% too low, largely as they leave out the ions beyond the cell.", "light": "Missed. All 16 energies were too low, by 0.45 eV on average (17%; DD-r²SCAN's missed by 12% and HISS's by 11%) and by up to 1.3 in ZnO, though changes over 0.2 eV within a host all had the right sign. Ten widths in GaN were within 11% on average, but their order was unreliable.", "cross_sections": "Missed badly. 30 of 44 got a value. The 16 that release under three times their relaxation energy were off by a median factor of 10, and by up to 10⁵. The other 14 were off by a median factor of about 6,000, and by up to 10¹⁰ or more, nearly all too low, as were all 7 at attractive centres.", "barriers": "Missed. The cross-sections' own had a value for only 11, which missed by 0.02 eV on average, or as much as their size. Of the 16 classical barriers on the curves, 8 were under 0.1 eV, and the rest were 0.12 to 2.3 eV. So a high barrier or a small cross-section here doesn't show that the real capture is slow."}, "known_error": "A random sample, of 69 levels of 25 defects, was repeated in HSE06 in a cell about twice as large, at one k-point. In gaps over 2 eV the levels moved by 0.3% of the gap on average, the relaxation energies by 1.5% of their mean and the barriers by 5% of theirs. In narrower gaps those were 1.3%, 7% and 27%, the last mostly in a few cases. Cross-sections typically moved under twofold, but at worst by over 10⁵ (in Ge). By the later, fuller set of those repeats, about one in nine distances between the minima, and one in seven Huang–Rhys factors, moved by 10% or more. Searching 26 crossings in all coordinates changed their barriers by about 20% of their mean, and lowered 5 by over 0.1 eV. In a small cell, VASP's HSE06 repeated 172 sums of the two relaxation energies to 0.3% of their mean in the wider gaps, and to 0.5% in the narrower. In one more it ended in another electronic state, and was 55% higher. A barrier that rests on an extended curve is rough. Searching 61 defects again, with three times the random moves, found a lower state at 7 of their 183 stable charges (4%).", "definitions": "Q is the mass-weighted distance along the straight line from the higher charge's minimum (x = 0) to the lower's (x = 1). A charge's relaxation energy is its energy at the other's structure above its own minimum. Its phonon energy is from the cell's curvature along Q about that minimum, and its Huang–Rhys factor counts the phonons in its relaxation. A barrier on the curves is the least classical energy at which the two states meet, with the carrier at its band's edge. Tunnelling or a crossing off the line can make a real activation energy far lower, and a repulsive centre's field adds to it. Marcus's is (released − λ)²/4λ, for the mean relaxation energy λ, where the two are within twofold. A capture is inverted if it releases more than the final charge's relaxation energy. Light's energies are vertical ones, between the level and that band's edge. They're given where they lie in the gap and both charges keep the carrier on the defect, and don't show that it glows. A width is at half height, for a Gaussian. It takes one vibration along the line for all those in the cell, and so is narrower than they would give wherever soft and stiff ones both take part. A cross-section is for direct capture by many phonons alone, into one final structure, and is the coefficient over √(3kT/m), with the density-of-states mass. It leaves out capture through excited or hydrogen-like states, other vibrations, Auger capture and light, so a real one can be far larger. The carrier is taken to be in its band, though many oxides trap holes by themselves. A host's atom between the sites, with an empty site beside it, has sometimes just swung aside by about 1 Å, with its bonds whole. A small v is a vacancy.", "notes_with_values_in_HSE06_unless_they_name_another_method": ["Some of these results are doubtful; see the notes after them."], "band_gap_eV": {"HSE06": 3.02, "DD-r²SCAN": 4.08, "HISS": 4.04, "r²SCAN": 1.79}, "level_above_valence_band_eV": {"HSE06": 0.03, "DD-r²SCAN": 0.61, "HISS": 0.49, "r²SCAN": -0.11}, "distance_between_the_minima_u½Å": {"HSE06": 2.58, "DD-r²SCAN": 3.31, "HISS": 3.51, "r²SCAN": 0.58}, "longest_move_of_an_atom_Å": {"HSE06": 0.14, "DD-r²SCAN": 0.2, "HISS": 0.2, "r²SCAN": 0.03}, "part_of_each_relaxation_energy_from_ions_beyond_the_cell_eV": 0.26, "states": [{"charge": 1, "net_spin_μB": 2, "structure_in_HSE06": "One Zn lies on a 5-fold site of Ga, with 5 O at 1.92 to 2.46 Å.", "relaxation_is_a_rough_one_from_an_extended_curve_in": "HSE06, DD-r²SCAN, HISS and r²SCAN", "relaxation_energy_eV": {"HSE06": 0.6, "DD-r²SCAN": 0.81, "HISS": 1.02, "r²SCAN": 0.29}, "phonon_energy_meV": {"HSE06": 21, "DD-r²SCAN": 24, "HISS": 25, "r²SCAN": 24}, "Huang_Rhys_factor": {"HSE06": 20.0, "DD-r²SCAN": 26.0, "HISS": 34.0, "r²SCAN": 4.8}}, {"charge": 0, "net_spin_μB": 1, "structure_in_HSE06": "One Zn lies on a 5-fold site of Ga, with 4 O at 1.94 to 1.98 Å.", "relaxation_energy_eV": {"HSE06": 0.89, "DD-r²SCAN": 1.23, "HISS": 1.36, "r²SCAN": 0.3}, "phonon_energy_meV": {"HSE06": 31, "DD-r²SCAN": 30, "HISS": 30, "r²SCAN": 30}, "Huang_Rhys_factor": {"HSE06": 24.0, "DD-r²SCAN": 36.0, "HISS": 41.0, "r²SCAN": 4.9}}], "electron_capture": {"reaction": "Zn_Ga(+1) + e⁻ → Zn_Ga(0)", "centre": "attractive", "energy_released_eV": {"HSE06": 2.99, "DD-r²SCAN": 3.47, "HISS": 3.55, "r²SCAN": 1.9}, "barrier_rests_on_an_extended_curve_in": "HSE06, DD-r²SCAN, HISS and r²SCAN", "Marcus's_barrier_eV": {"HSE06": 1.68, "DD-r²SCAN": 1.48, "HISS": 1.18, "r²SCAN": 2.23}, "emitted_light_eV": {"HSE06": 2.1, "DD-r²SCAN": 2.25, "HISS": 2.2, "r²SCAN": 1.61}, "its_width_at_0_K_eV": {"HSE06": 0.41, "DD-r²SCAN": 0.48, "HISS": 0.51, "r²SCAN": 0.33}, "doubts_on_the_cross_section": "In HSE06 the capture releases over three times its relaxation energy, where one vibration gives far too little, and other routes usually take over. An attractive centre often captures much faster through its hydrogen-like states.", "direct_multiphonon_cross_section_at_300_K_cm²": {"HSE06": "under 1e-24", "DD-r²SCAN": "under 1e-24", "HISS": "under 1e-24", "r²SCAN": "under 1e-24"}, "in_HSE06": {"coupling_eV_per_u½Å": 0.0064, "coupling_taken_at": "Zn_Ga(+1)", "Sommerfeld_factor_at_300_K": 6.9}}, "hole_capture": {"reaction": "Zn_Ga(0) + h⁺ → Zn_Ga(+1)", "centre": "neutral", "energy_released_eV": {"HSE06": 0.03, "DD-r²SCAN": 0.61, "HISS": 0.49, "r²SCAN": -0.11}, "barrier_rests_on_an_extended_curve_in": "HSE06, DD-r²SCAN and HISS", "barrier_on_the_curves_eV": {"DD-r²SCAN": 0.02, "HISS": 0.09}, "Marcus's_barrier_eV": {"HSE06": 0.17, "DD-r²SCAN": 0.04, "HISS": 0.1, "r²SCAN": 0.14}, "absorbed_light_that_frees_the_carrier_eV": {"HSE06": 0.92, "DD-r²SCAN": 1.84, "HISS": 1.85, "r²SCAN": 0.19}, "doubts_on_the_cross_section": "A value over 2.1e-14 cm² passes what s-wave scattering allows at 300 K, so it only shows that the capture is very fast.", "direct_multiphonon_cross_section_at_300_K_cm²": {"HSE06": 6.5e-17, "DD-r²SCAN": 2.7e-14, "HISS": 1.5e-15, "r²SCAN": 7.5e-18}, "its_range_among_the_hybrids_in_decades": 2.6, "in_HSE06": {"coupling_eV_per_u½Å": 0.031, "coupling_taken_at": "Zn_Ga(+1)", "Sommerfeld_factor_at_300_K": 1.0, "coefficient_at_300_K_cm³_per_s": 5.3e-10, "cross_section_cm²": {"150 K": 2.7e-18, "450 K": 2.3e-16}, "its_activation_energy_near_300_K_eV": 0.1}}, "agreement_between_methods": {"the_level_lies": {"in the gap's lower half": "HSE06, DD-r²SCAN and HISS", "outside the gap": "r²SCAN"}, "the_lower_barrier_on_the_curves_is": {"the hole's": "HSE06, DD-r²SCAN, HISS and r²SCAN"}, "the_electron's_capture_is": {"inverted": "HSE06, DD-r²SCAN, HISS and r²SCAN"}, "the_hole's_capture_is": {"not inverted": "HSE06, DD-r²SCAN, HISS and r²SCAN"}, "range_of_λ_among_the_hybrids_as_percent_of_its_mean": 44}, "atoms_in_HSE06": {"orbital_that_takes_the_carrier": "By Löwdin's projections at x = 0.5 and one k-point, which can make like atoms differ, it has 42% on O4 (mostly p), 9% on O7 (mostly p) and 7% on O6 (mostly p), and 10% on the half of the atoms that is furthest from the defect.", "bonds_and_near_distances_that_change_most_Å_from_+1_to_0": ["Zn3–O4 2.430 → 2.169", "O4–Zn1 2.079 → 1.985", "Zn2–O4 2.077 → 1.984", "Zn2–O8 2.302 → 2.388", "Zn3–O9 1.919 → 2.002", "Ga1–O4 1.954 → 1.877"], "columns": "atom | place at x = 0, in Å from the defect's middle | move to x = 1, in Å | moments at x = 0 and 1, in μB | Bader charges likewise", "nearest_atoms": ["Zn1 | 0.00 0.00 0.00 | -0.09 0.07 -0.01 | 0.03 0.02 | 1.35 1.34", "O1 | -0.09 0.08 1.92 | 0.01 0.00 0.01 | 0.04 0.01 | -1.30 -1.31", "O2 | 1.54 1.02 -0.60 | 0.00 -0.01 -0.01 | 0.12 0.08 | -1.26 -1.28", "O3 | -0.02 -1.89 -0.47 | 0.00 0.03 -0.01 | 0.01 0.02 | -1.31 -1.32", "O4 | -1.72 1.12 -0.35 | -0.01 -0.03 -0.13 | 0.68 0.01 | -0.89 -1.32", "O5 | -0.05 0.15 -2.45 | 0.04 -0.03 -0.08 | 0.68 0.74 | -0.89 -0.85", "Zn2 | -3.47 0.03 -0.09 | 0.08 0.05 0.01 | 0.01 0.00 | 1.36 1.35", "Zn3 | -1.83 1.05 -2.78 | 0.00 0.03 0.13 | 0.04 0.01 | 1.36 1.37", "Ga1 | -1.71 3.06 -0.12 | 0.00 -0.12 -0.04 | 0.00 0.00 | 1.99 1.98", "O6 | -3.32 0.10 1.87 | -0.02 -0.01 0.03 | 0.05 0.00 | -1.29 -1.31", "O7 | -1.68 2.91 -2.26 | -0.01 0.10 -0.10 | 0.08 0.00 | -1.29 -1.34", "O8 | -3.45 0.03 -2.39 | -0.04 -0.02 -0.08 | 0.01 0.00 | -1.33 -1.34", "O9 | -1.77 1.00 -4.70 | 0.01 0.00 0.05 | 0.04 0.03 | -1.29 -1.30"]}, "curves_in_HSE06": {"columns": "x | Q in u½Å | the cell's energy in eV above its own minimum, of Zn_Ga(+1) | of Zn_Ga(0). Brackets mark a point that the curve leaves out, as one charge's electrons are changing their state there or before it, and a dash one that wasn't obtained.", "points": ["-2.26 | -5.84 | 2.593 | –", "-1.68 | -4.35 | 1.404 | –", "-1.14 | -2.95 | 0.617 | –", "-0.68 | -1.76 | 0.205 | (1.110)", "0.00 | 0.00 | 0.000 | 0.632", "0.25 | 0.65 | 0.020 | 0.383", "0.50 | 1.29 | 0.069 | 0.177", "0.75 | 1.94 | (0.117) | 0.046", "1.00 | 2.58 | (0.131) | 0.000", "1.44 | 3.73 | (0.280) | 0.154", "1.87 | 4.82 | (0.724) | 0.620", "2.28 | 5.88 | (1.502) | 1.427", "2.68 | 6.92 | (2.683) | 2.638"]}, "host_crystal": {"primitive_cell_Å": ["6.6346 0.0248 0.0275", "-1.6479 2.8543 0.0000", "1.6985 0.9806 8.6074"], "supercell_matrix": [[-2, -3, 1], [0, 3, -1], [-1, -3, -1]], "nearest_image_Å": 13.2, "means_over_directions_in_r²SCAN": {"optical_permittivity": 4.05, "static_permittivity": 11.9, "mean_longitudinal_optical_phonon_meV": 70}, "masses_of_one_band_and_valley_in_HSE06": {"electron": {"density_of_states": 0.25, "harmonic_mean": 0.25}, "hole": {"density_of_states": 2.1, "harmonic_mean": 1.7}}}, "notes_on_the_results": {"notes_with_values_in_HSE06_unless_they_name_another_method": ["This Zn_Ga(+1) lies 0.05 eV above the lowest that was found at that charge. The level between the two charges' lowest states is at 0.08 eV from the valence band's edge.", "When the lowest Zn_Ga(+1) was given an electron, it relaxed to a state 0.12 eV above the lowest Zn_Ga(0).", "In r²SCAN the level lies outside the gap, so one of the two charges would give up its carrier to a band.", "In r²SCAN the carrier's orbital reaches across much of the cell, so its values may depend on the cell's size."]}, "run_times": ["HSE06 relaxation and search for lower electronic states in our DFT code, 3 runs (168 atoms): 31 to 46 s each on one H200.", "HSE06 relaxation and search for lower electronic states in our DFT code (168 atoms): 67 s on one H100.", "HSE06 in our DFT code: both charges' relaxations, the points of both curves, and the searches for lower electronic states (168 atoms): 299 s on one H200.", "HSE06 relaxation of the perfect supercell, and band edges in the primitive cell, in our DFT code (168 atoms): 20 s on one H200.", "HSE06 electron–phonon couplings with the band edges in our DFT code (168 atoms): 105 s on one H200.", "DD-r²SCAN in our DFT code: both charges' relaxations, the points of both curves, and the searches for lower electronic states (168 atoms): 393 s on one H200.", "DD-r²SCAN relaxation of the perfect supercell, and band edges in the primitive cell, in our DFT code (168 atoms): 27 s on one H200.", "HISS in our DFT code: both charges' relaxations, the points of both curves, and the searches for lower electronic states (168 atoms): 353 s on one H200.", "HISS relaxation of the perfect supercell, and band edges in the primitive cell, in our DFT code (168 atoms): 41 s on one H200.", "r²SCAN in our DFT code: both charges' relaxations, the points of both curves, and the searches for lower electronic states (168 atoms): 814 s on 32 vCPUs (AMD EPYC).", "r²SCAN relaxation of the perfect supercell, and band edges in the primitive cell, in our DFT code (168 atoms): 18 s on 32 vCPUs (AMD EPYC)."]}